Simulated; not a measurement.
{"formula": "GaAlAsP", "space_group": "R3m", "property": "electronic permittivity and Born charges", "method": {"name": "HSE06 perturbation theory, with the ions held, on the structure from r²SCAN", "program": "dft", "known_error": "In our tests of HSE06 on 19 crystals without moments, the electronic permittivity was typically 2% from the measured one, and at worst 35% too low."}, "notes": ["Those differ slightly, which adds to the error of any difference between the runs, and can by itself fail a check.", "The indices and the reflectance, at normal incidence, hold well below the gap and above the vibrations, and the polarisability is by Clausius and Mossotti's relation. A single permittivity is a mean over directions, and the single index and the reflectance follow from the mean electronic permittivity. The principal indices are listed lowest first, and the birefringence is their spread.", "Tensors have x along a and y in the plane of a and b, and a Born tensor is that of the atom at its site's listed position, with a row for each direction of the field.", "The structure's stability wasn't tested in HSE06.", "The remaining notes are on the crystal's structure and ground state.", "The gap in r²SCAN is typically 20 to 30% too narrow, by our tests."], "caution": "Some of these results are doubtful; see the notes after them.", "values": {"electronic_permittivity": 8.66, "refractive_index": 2.94, "principal_refractive_indices": [2.938, 2.938, 2.95], "birefringence": 0.012, "reflectance_below_the_gap": 0.243, "electronic_polarisability_Å3_per_formula_unit": 14.8, "electronic_permittivity_tensor": [[8.63, 0, 0], [0, 8.63, 0], [0, 0, 8.7]], "born_charges_e": [{"site": "Ga", "mean": 2.3, "tensor": [[2.31, 0, 0], [0, 2.31, 0], [0, 0, 2.27]]}, {"site": "Al", "mean": 2.12, "tensor": [[2.08, 0, 0], [0, 2.08, 0], [0, 0, 2.19]]}, {"site": "As", "mean": -2.09, "tensor": [[-2.06, 0, 0], [0, -2.06, 0], [0, 0, -2.15]]}, {"site": "P", "mean": -2.32, "tensor": [[-2.33, 0, 0], [0, -2.33, 0], [0, 0, -2.3]]}]}, "structure": {"cell": {"a": 3.937, "c": 19.294}, "sites": [["Ga", "3a", 0, 0, 0], ["Al", "3a", 0, 0, 0.4957], ["As", "3a", 0, 0, 0.8729], ["P", "3a", 0, 0, 0.3728]], "relaxed_in": "r²SCAN", "starting_structure": "a calculated one from the Alexandria database"}, "ground_state": {"method": "r²SCAN", "program": "dft", "energy_above_hull_meV_per_atom": 32, "magnetic_order": "none"}, "notes_on_the_results": {"notes": ["The field's k-mesh was a little too coarse. So HSE06's response is corrected by two thirds of the change that r²SCAN shows from that mesh to a converged one, since HSE06's electronic permittivity changed by about that share in our tests. Uncorrected, the mean electronic permittivity is 8.53."]}, "run_times": {"this_property": ["HSE06 single point (4 atoms, 49 k-points): 6 s on 16 vCPUs (AMD EPYC).", "HSE06 DFPT permittivity and Born charges with their ground state, 2 runs (4 atoms): 84 s (49 k-points) and 4.2 min (196 k-points) on 16 vCPUs (AMD EPYC).", "r²SCAN DFPT permittivity and Born charges with their ground state (4 atoms, 196 k-points): 42 s on 4 vCPUs (AMD EPYC).", "r²SCAN DFPT permittivity and Born charges with their ground state (4 atoms, 196 k-points, 784-point k-mesh for the density and further k-points of its own for the field's response): 27 s on 4 vCPUs (AMD EPYC 9R45).", "Together these used 96 vCPU-minutes."]}}